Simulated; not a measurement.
{"material": "amorphous Mg₂Nd₂O₅ on GaAs", "family": "amorphous insulators on silicon, germanium and other cubic channels", "design": {"channel": "GaAs", "host": "Mg", "guest": "Nd", "share": 0.5, "nitrogen": 0}, "what": "one cell of amorphous Mg₂Nd₂O₅", "formula": "Mg24Nd24O60", "method": "Quenched from the melt with the learned potential PET-MAD, which also gave the vibrations, and relaxed with its cell in r²SCAN (our DFT code). The gap with vibrations is from one snapshot, so its difference from the gap at rest is noisy. A gap is at Γ. It passes over one filled level for every 20 anions, and up to as many empty ones that are spread over fewer than ten atoms. The optical permittivity is from r²SCAN in VASP.", "check_against_measurements": {"summary": "This method failed its check, against internal photoemission from one group on 12 channels and photoemission from seven groups on silicon. Between channels, a change in the insulator's conduction edge over the channel's valence edge was 0.68 eV off (root mean square), where 0.5 was allowed and predicting no change gives 0.70. A change of insulator was 0.69 eV off for electrons, against 0.64, and 0.87 for holes, against 0.92. Without silica, both were about twice as far off as predicting no change. Against internal photoemission, the conduction edges of insulators other than silica lay 0.5 eV too low on silicon, on average, and 0.5 eV too high on germanium. Barriers for holes were 0.7 eV too high on average, and Al₂O₃'s and HfO₂'s on silicon 0.9 to 2.3 eV too high. Nine of the alloy channels weren't compared, SiGe among them. The channel's gap, which the barrier for electrons subtracts, is unchecked, as are the density, the permittivity and the bonds.", "properties": {}}, "known_limit": "Where our DFT code holds a lanthanide's 4f shell in the core, it uses pslibrary's PAW files with an added f projector. That projector was set by agreement with VASP, so a repeat in VASP isn't wholly independent.", "caveats": ["The learned potential treated Nd as La. DFT has Nd with its 4f shell in the core, so the edges leave out any 4f levels.", "By our own rule, a cell is partly crystallised if its cations' strongest Bragg peak is over half a perfect crystal's. Glassy ones have 0.15 to 0.4 of it, and some lie between.", "The hybrid's gaps of these glasses can miss those of real films by about 2 eV either way. Silica's is 9.9 eV against a measured 8.9 (Afanas'ev and Stesmans, 2000)."], "quench_ps": 13.8, "partly_crystallised": false, "density_g_cm3": 5.393, "optical_permittivity_zz": 3.704, "gap_ev": {"r2scan": 3.692, "hse06": 4.603, "dielectric_dependent_pbe0": 5.507, "dielectric_dependent_pbe0_with_vibrations": 5.094}, "cations": {"Mg": {"anions_around": 4.25, "median_bond_angstrom": 2.004}, "Nd": {"anions_around": 6.667, "median_bond_angstrom": 2.426}}, "largest_force_left_ev_angstrom": 0.02, "structure_from_learned_potential": {"lattice_angstrom": [[11.738, 0.0, 0.0], [0.0, 11.738, 0.0], [0.0, 0.0, 11.738]], "sites_fractional": [["Nd", 0.4348, 0.5309, 0.9932], ["O", 0.0831, 0.7978, 0.024], ["O", 0.6544, 0.7712, 0.5585], ["Nd", 0.4888, 0.9062, 0.5362], ["Mg", 0.0921, 0.6344, 0.064], ["Nd", 0.0569, 0.1826, 0.7361], ["O", 0.9085, 0.1851, 0.6011], ["Mg", 0.6027, 0.0103, 0.1995], ["Mg", 0.4964, 0.2926, 0.8122], ["O", 0.3878, 0.1747, 0.8898], ["Mg", 0.201, 0.705, 0.8516], ["O", 0.4927, 0.4979, 0.4492], ["Nd", 0.0502, 0.2094, 0.1823], ["Mg", 0.8737, 0.0354, 0.5198], ["Mg", 0.261, 0.8058, 0.3632], ["Mg", 0.253, 0.3806, 0.6575], ["Nd", 0.154, 0.9819, 0.9713], ["Nd", 0.5016, 0.3273, 0.3236], ["Mg", 0.8423, 0.0115, 0.2637], ["O", 0.2285, 0.4378, 0.3289], ["O", 0.5178, 0.6871, 0.0974], ["O", 0.0182, 0.9508, 0.5744], ["O", 0.0924, 0.1854, 0.9434], ["Nd", 0.8535, 0.0584, 0.9834], ["O", 0.6132, 0.5173, 0.6742], ["O", 0.7609, 0.3864, 0.5458], ["Mg", 0.3577, 0.0599, 0.7653], ["O", 0.4007, 0.7815, 0.6569], ["O", 0.9412, 0.6408, 0.5173], ["O", 0.0457, 0.4102, 0.509], ["O", 0.7853, 0.681, 0.0078], ["O", 0.875, 0.4307, 0.7698], ["O", 0.6429, 0.2615, 0.7302], ["O", 0.1291, 0.3772, 0.7724], ["Nd", 0.6687, 0.2905, 0.0752], ["O", 0.9948, 0.9562, 0.8603], ["Nd", 0.676, 0.0694, 0.7566], ["O", 0.8157, 0.6656, 0.7349], ["O", 0.561, 0.2323, 0.4866], ["Mg", 0.0792, 0.9057, 0.7198], ["O", 0.5673, 0.7116, 0.8394], ["Nd", 0.7439, 0.5881, 0.5342], ["O", 0.9976, 0.6438, 0.1975], ["Nd", 0.0283, 0.8393, 0.2241], ["Mg", 0.2571, 0.2306, 0.9814], ["Nd", 0.543, 0.6115, 0.2839], ["O", 0.2512, 0.6094, 0.0945], ["Nd", 0.4297, 0.5873, 0.6616], ["O", 0.7913, 0.4384, 0.01], ["Mg", 0.6896, 0.778, 0.7262], ["O", 0.8687, 0.2273, 0.0824], ["O", 0.1941, 0.0238, 0.7515], ["Mg", 0.7198, 0.834, 0.407], ["O", 0.476, 0.9536, 0.0994], ["O", 0.7088, 0.0111, 0.5746], ["Nd", 0.7109, 0.5319, 0.8485], ["O", 0.8674, 0.1975, 0.8319], ["O", 0.1073, 0.7655, 0.3924], ["O", 0.2157, 0.2354, 0.5855], ["O", 0.3626, 0.682, 0.3375], ["O", 0.8788, 0.8918, 0.3823], ["O", 0.2328, 0.1317, 0.1151], ["Mg", 0.657, 0.1021, 0.4425], ["O", 0.06, 0.5699, 0.9153], ["O", 0.6685, 0.4261, 0.2368], ["O", 0.0862, 0.1792, 0.3703], ["Nd", 0.8931, 0.3001, 0.429], ["O", 0.0803, 0.7423, 0.7438], ["Mg", 0.5948, 0.3604, 0.5977], ["Mg", 0.1922, 0.4698, 0.8943], ["Mg", 0.1824, 0.3069, 0.4305], ["Nd", 0.3528, 0.0653, 0.2507], ["O", 0.3085, 0.574, 0.8346], ["O", 0.3344, 0.2101, 0.3895], ["Mg", 0.4358, 0.82, 0.8132], ["Nd", 0.8198, 0.5475, 0.1777], ["O", 0.746, 0.9532, 0.138], ["Mg", 0.9818, 0.8052, 0.4929], ["O", 0.4202, 0.3476, 0.6706], ["Mg", 0.4027, 0.2184, 0.552], ["O", 0.7245, 0.6745, 0.336], ["O", 0.5416, 0.1678, 0.2068], ["O", 0.9552, 0.4123, 0.2649], ["Mg", 0.8071, 0.2957, 0.692], ["Nd", 0.3404, 0.7848, 0.1041], ["O", 0.6516, 0.1176, 0.965], ["Mg", 0.3299, 0.5369, 0.4216], ["O", 0.3964, 0.0652, 0.6081], ["O", 0.3271, 0.9431, 0.4192], ["Nd", 0.9241, 0.7617, 0.8809], ["O", 0.2253, 0.8929, 0.2155], ["O", 0.2574, 0.5259, 0.5706], ["Nd", 0.6468, 0.817, 0.0077], ["O", 0.253, 0.3875, 0.0224], ["Nd", 0.0195, 0.5413, 0.6771], ["O", 0.4373, 0.4622, 0.1801], ["O", 0.556, 0.3963, 0.9303], ["O", 0.8086, 0.125, 0.3759], ["Mg", 0.2723, 0.4607, 0.1722], ["Nd", 0.1969, 0.0546, 0.5125], ["Mg", 0.4937, 0.0623, 0.9679], ["O", 0.6034, 0.9565, 0.3595], ["O", 0.4977, 0.9737, 0.8212], ["O", 0.7524, 0.8891, 0.8451], ["Nd", 0.0641, 0.5552, 0.3726], ["O", 0.9808, 0.0247, 0.1532], ["O", 0.2996, 0.8287, 0.9123], ["Nd", 0.9499, 0.3534, 0.9359]]}, "structure_after_r2scan": {"lattice_angstrom": [[11.604, -0.088, 0.046], [-0.088, 11.615, 0.15], [0.046, 0.15, 11.436]], "sites_fractional": [["Nd", 0.4527, 0.5455, 0.9827], ["O", 0.0639, 0.8044, 0.0281], ["O", 0.6261, 0.7547, 0.559], ["Nd", 0.4818, 0.907, 0.5416], ["Mg", 0.0868, 0.6408, 0.0519], ["Nd", 0.0536, 0.1775, 0.7388], ["O", 0.8927, 0.1731, 0.6107], ["Mg", 0.609, 0.0126, 0.1959], ["Mg", 0.5042, 0.3018, 0.8123], ["O", 0.3887, 0.1851, 0.8919], ["Mg", 0.2494, 0.72, 0.7829], ["O", 0.4815, 0.4937, 0.4494], ["Nd", 0.065, 0.209, 0.1793], ["Mg", 0.8711, 0.0276, 0.5199], ["Mg", 0.2596, 0.8023, 0.361], ["Mg", 0.2586, 0.3854, 0.6728], ["Nd", 0.1565, 0.9756, 0.9768], ["Nd", 0.4884, 0.3216, 0.3095], ["Mg", 0.851, 0.0137, 0.2667], ["O", 0.2179, 0.4425, 0.3309], ["O", 0.5247, 0.6889, 0.0991], ["O", 0.0262, 0.9566, 0.5699], ["O", 0.0809, 0.1686, 0.9444], ["Nd", 0.8686, 0.0624, 0.9891], ["O", 0.6209, 0.5113, 0.6812], ["O", 0.762, 0.3908, 0.538], ["Mg", 0.3628, 0.0699, 0.7654], ["O", 0.3802, 0.7774, 0.6745], ["O", 0.9448, 0.6367, 0.5241], ["O", 0.0404, 0.4027, 0.5208], ["O", 0.7916, 0.683, 0.0079], ["O", 0.8782, 0.4377, 0.7662], ["O", 0.6429, 0.258, 0.7263], ["O", 0.1355, 0.372, 0.7936], ["Nd", 0.6814, 0.291, 0.0739], ["O", 0.9941, 0.9601, 0.8532], ["Nd", 0.6946, 0.0748, 0.7614], ["O", 0.8154, 0.6784, 0.7271], ["O", 0.5585, 0.2364, 0.4774], ["Mg", 0.0864, 0.9105, 0.7187], ["O", 0.5691, 0.7112, 0.8456], ["Nd", 0.7524, 0.5894, 0.5407], ["O", 0.0001, 0.6395, 0.1964], ["Nd", 0.024, 0.8334, 0.2271], ["Mg", 0.2424, 0.2332, 0.9737], ["Nd", 0.5438, 0.5992, 0.2827], ["O", 0.2496, 0.5971, 0.0581], ["Nd", 0.446, 0.5851, 0.6498], ["O", 0.8027, 0.4408, 0.0145], ["Mg", 0.688, 0.787, 0.7227], ["O", 0.8787, 0.2283, 0.0964], ["O", 0.1986, 0.0298, 0.7532], ["Mg", 0.7095, 0.8311, 0.407], ["O", 0.4782, 0.9472, 0.0994], ["O", 0.6954, 0.9916, 0.5802], ["Nd", 0.7264, 0.5374, 0.8525], ["O", 0.8666, 0.204, 0.838], ["O", 0.1065, 0.7577, 0.3934], ["O", 0.2189, 0.2406, 0.5933], ["O", 0.3596, 0.6803, 0.3198], ["O", 0.8759, 0.8871, 0.3903], ["O", 0.2391, 0.1229, 0.109], ["Mg", 0.6495, 0.1001, 0.4467], ["O", 0.0397, 0.5652, 0.9105], ["O", 0.6535, 0.4283, 0.2294], ["O", 0.0778, 0.1818, 0.3783], ["Nd", 0.8909, 0.2936, 0.431], ["O", 0.0909, 0.7443, 0.7313], ["Mg", 0.5969, 0.3608, 0.5896], ["Mg", 0.1915, 0.4878, 0.9152], ["Mg", 0.1715, 0.3123, 0.4403], ["Nd", 0.3589, 0.0537, 0.2461], ["O", 0.3217, 0.5617, 0.8237], ["O", 0.328, 0.2041, 0.381], ["Mg", 0.4476, 0.8284, 0.8216], ["Nd", 0.8184, 0.5493, 0.1794], ["O", 0.7544, 0.9476, 0.1439], ["Mg", 0.9886, 0.802, 0.503], ["O", 0.4255, 0.3554, 0.6683], ["Mg", 0.4005, 0.2261, 0.5499], ["O", 0.7215, 0.6694, 0.3368], ["O", 0.5385, 0.1676, 0.1977], ["O", 0.9375, 0.4211, 0.2788], ["Mg", 0.8078, 0.3035, 0.6933], ["Nd", 0.3441, 0.7747, 0.1055], ["O", 0.6617, 0.1126, 0.9746], ["Mg", 0.3205, 0.5401, 0.4208], ["O", 0.3964, 0.0686, 0.603], ["O", 0.3247, 0.9388, 0.4197], ["Nd", 0.9288, 0.7659, 0.873], ["O", 0.2254, 0.887, 0.206], ["O", 0.2522, 0.5339, 0.5783], ["Nd", 0.6577, 0.8212, 0.0128], ["O", 0.1726, 0.3674, 0.0508], ["Nd", 0.0324, 0.5404, 0.6822], ["O", 0.4228, 0.4584, 0.1659], ["O", 0.5689, 0.4025, 0.9328], ["O", 0.8019, 0.1208, 0.3781], ["Mg", 0.2568, 0.461, 0.1665], ["Nd", 0.2011, 0.0616, 0.5102], ["Mg", 0.4979, 0.0694, 0.9711], ["O", 0.5896, 0.9557, 0.3611], ["O", 0.5072, 0.9842, 0.8177], ["O", 0.7582, 0.8915, 0.8484], ["Nd", 0.0544, 0.5521, 0.376], ["O", 0.9911, 0.0221, 0.1575], ["O", 0.303, 0.8281, 0.9131], ["Nd", 0.9629, 0.3576, 0.9388]]}, "run_times": ["r²SCAN and HSE06 on the channel's crystal in our DFT code (8 atoms): 46 s on 16 vCPUs (Intel Xeon).", "melt, quench and vibrations of the glass with PET-MAD, 6 runs (108 atoms): 1,228 to 2,062 s each on 4 vCPUs (AMD EPYC, Intel Xeon).", "r²SCAN relaxation of the glass in our DFT code, 6 runs (108 atoms): 171 to 742 s each on 16 vCPUs (AMD EPYC, Intel Xeon).", "levels of the glass in our DFT code, once with HSE06 and twice with dielectric-dependent PBE0, 6 runs (108 atoms): 230 to 869 s each on 16 vCPUs (AMD EPYC, Intel Xeon).", "melt and quench of the insulator on the channel with PET-MAD, 10 runs (235 atoms): 1,196 to 2,361 s each on 16 vCPUs (AMD EPYC).", "r²SCAN relaxation of the stack in our DFT code, 10 runs (235 atoms): 392 to 679 s each on 16 vCPUs (AMD EPYC, Intel Xeon)."]}